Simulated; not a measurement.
{"material": "amorphous SiO₂/largely crystalline HfO₂ with an oxide layer of 50% Ca and 50% Ta", "family": "dipole layers between amorphous silica and largely crystalline hafnia", "design": {"dopant": "Ta", "codopant": "Ca", "share": 50}, "added_cations_1e14_per_cm2": {"Ca": 3.63, "Ta": 3.63}, "method": "Learned potentials made this structure. NEP89 quenched the two films, and PET-MAD relaxed them, and then, with every mass set to 25 u, melted the middle of the stack at 5000 K, held it at 3200 K for 4.5 ps, cooled it to 1400 K in 9 ps and then to 100 K, and relaxed it. r²SCAN at 500 eV (PAW, Γ point, dipole correction) then relaxed it for up to 12 steps, towards 0.12 eV/Å. Atoms tagged 0 stayed where the potentials put them, and those tagged 2 moved as one body. The undoped stacks' and crystalline oxides' values were calculated beforehand in the DFT code, with the same PAW files. A threshold shift is the vacuum step of a blank, which is the same stack with a layer of HfO₂, less this stack's.", "check_against_measurements": "This method missed its check: for six elements, differences between mean shifts were 0.32 V off, where 0.25 was allowed and predicting no change gives 0.44. That supports a large change's direction, and not its size. The other quantities are unchecked. No measured shift was compared for Ca.", "limits": "There is no silicon channel, gate metal or fixed charge, and the layer was put at the interface by hand. The potentials have no explicit long-range electrostatics. PET-MAD's energies favour large dipoles more than r²SCAN's do, so it probably exaggerates differences between layers. The slab's free faces can set its gap. The melt's height is fixed by an assumed volume for each oxide, which the added thickness mostly repeats.", "note": "This is one small glass. Its step scatters from glass to glass by 0.6 to 1.2 V, depending on the layer, so only the mean of many is a prediction. A state's shares are as the DFT code divides it among the atoms, and another division would give other shares.", "zero_of_the_shifts": "The blank only adds HfO₂ to HfO₂, which should shift nothing, yet its vacuum step lies 0.26 ± 0.05 V from that of the stack with no layer, for an unknown cause. So the zero of these shifts is unsure by about that much, and those from the blank were mostly more negative than the measured ones.", "threshold_shift_of_all_cells_V": {"mean": -0.554, "standard_error": 0.076, "cells": 128, "mean_from_the_stack_with_no_layer": -0.289}, "r2SCAN": {"vacuum_step_hafnia_less_silica_eV": -0.621, "slab_gap_eV": 4.058, "highest_filled_state_shares": {"Si": 0.0, "O": 0.96, "Hf": 0.04, "Ca": 0.0, "Ta": 0.0}, "lowest_empty_state_shares": {"Si": 0.03, "O": 0.35, "Hf": 0.03, "Ca": 0.0, "Ta": 0.58}, "threshold_shift_V": -0.858, "largest_force_left_eV_per_angstrom": 0.073, "dopants": {"Ca": {"effective_coordination_number": 4.9, "oxygen_bond_angstrom": 2.335, "share_of_its_oxygens_on_Si": 0.33, "share_of_its_oxygens_on_Hf": 0.53}, "Ta": {"effective_coordination_number": 5.22, "oxygen_bond_angstrom": 1.946, "share_of_its_oxygens_on_Si": 0.27, "share_of_its_oxygens_on_Hf": 0.68}}, "Si_O_Si_bridges": 43, "oxygens_on_one_Si": 10, "O_O_bonds": 0}, "structure_from_the_learned_potentials": {"cell_angstrom": [10.5, 10.5, 29.0], "elements": "Si O Si O O O O O O Si O O Si O O O Si O O O Si O O O Si O O O O O Si O Si Si Si Si Si Si O O O O O Si Si O O O Si O O Si O Si Si O O Si O Si O O O O Si O O O O O Si O O Hf O O O O O O O O Hf Hf O Hf O O Hf O O O O O O O O O Hf Hf Hf Hf Hf Hf Hf O Hf O O O O O Hf Hf Hf Hf O O O Hf O O O Hf O O O Hf O O O O O Hf Hf O O O O Hf O Hf O O O O O O Ca O Ta O O Ca Ta Ca O O O Ta O O Ca O O Ta", "tags": "0010100110000100011111110000010100001110001101101101011001100100011011102112212211121121212121122212121112211112112122112222112222121221121212211111111111111111111111", "positions_angstrom": [[4.132, 8.754, 5.858], [2.688, 8.373, 5.156], [5.839, 0.848, 13.943], [7.721, 10.191, 6.219], [8.464, 8.518, 12.317], [3.812, 10.216, 6.466], [1.936, 1.716, 5.976], [4.118, 2.813, 10.188], [3.423, 8.82, 12.271], [5.612, 3.394, 6.57], [0.353, 2.418, 8.066], [10.269, 0.332, 6.572], [8.254, 7.881, 8.393], [0.367, 4.93, 11.956], [8.756, 3.938, 7.828], [3.432, 5.638, 8.276], [9.342, 2.672, 8.66], [1.699, 1.768, 10.64], [3.386, 6.333, 12.388], [6.782, 2.673, 10.543], [3.97, 7.492, 11.427], [5.601, 4.89, 10.664], [8.668, 3.342, 12.572], [1.582, 6.213, 10.023], [0.407, 1.832, 6.528], [3.043, 1.366, 8.246], [9.001, 9.326, 8.376], [4.945, 4.82, 6.146], [0.233, 7.231, 5.478], [9.909, 7.047, 10.727], [9.237, 6.753, 5.916], [3.547, 7.736, 9.872], [8.638, 3.799, 6.202], [2.546, 6.866, 8.901], [3.883, 5.871, 6.721], [1.753, 7.31, 6.003], [0.728, 6.408, 11.398], [8.19, 2.424, 11.293], [3.746, 0.213, 10.478], [9.83, 2.774, 5.701], [2.514, 5.866, 5.826], [5.71, 3.415, 8.174], [0.199, 0.177, 12.356], [1.282, 1.379, 12.183], [7.04, 8.724, 6.0], [1.089, 7.396, 12.624], [9.506, 9.87, 14.854], [8.46, 1.379, 8.182], [5.562, 3.483, 9.822], [9.365, 2.809, 10.24], [4.424, 7.41, 6.746], [8.431, 7.301, 11.226], [5.634, 8.903, 5.196], [6.142, 5.813, 11.926], [10.186, 3.934, 13.023], [9.16, 6.843, 7.539], [8.917, 5.226, 5.488], [3.12, 1.569, 9.833], [7.666, 7.586, 9.846], [3.354, 1.25, 6.677], [6.888, 8.104, 7.522], [0.74, 2.656, 13.021], [7.098, 3.296, 5.905], [4.581, 2.198, 6.166], [8.854, 0.055, 7.332], [2.689, 0.845, 12.836], [5.226, 0.184, 12.614], [1.863, 7.658, 7.623], [7.767, 5.993, 11.886], [5.578, 7.325, 11.596], [3.768, 10.396, 12.059], [8.114, 7.74, 5.253], [9.169, 1.541, 23.79], [2.344, 2.252, 16.718], [7.42, 1.844, 15.983], [6.36, 1.539, 23.84], [9.17, 5.044, 23.787], [7.837, 8.834, 20.119], [1.43, 3.29, 22.028], [3.925, 8.54, 23.791], [0.955, 0.054, 18.784], [2.557, 5.726, 14.76], [7.799, 10.326, 16.148], [10.464, 10.288, 23.416], [2.018, 6.137, 18.005], [4.327, 3.079, 19.812], [3.92, 1.546, 23.786], [7.817, 4.962, 20.222], [7.797, 1.541, 22.317], [9.857, 4.555, 14.449], [3.961, 6.789, 21.831], [10.27, 8.181, 19.374], [9.176, 8.542, 23.79], [5.846, 5.309, 13.429], [6.405, 0.295, 17.685], [3.917, 5.044, 23.791], [6.359, 5.039, 23.841], [3.955, 3.297, 21.831], [0.802, 9.613, 16.73], [5.214, 6.79, 23.417], [2.925, 10.257, 19.353], [2.549, 5.041, 22.315], [5.497, 2.072, 16.598], [8.887, 6.818, 19.667], [3.566, 6.778, 19.14], [6.68, 3.291, 22.027], [10.467, 6.79, 23.412], [8.294, 1.293, 19.965], [4.827, 9.416, 19.081], [1.15, 8.022, 15.371], [1.02, 3.805, 16.933], [9.206, 3.289, 21.833], [9.037, 3.288, 19.67], [6.405, 10.485, 19.679], [7.797, 5.041, 22.316], [9.697, 10.039, 19.591], [9.209, 10.289, 21.833], [1.11, 5.041, 23.838], [8.216, 3.782, 17.954], [4.703, 9.316, 16.909], [1.11, 1.539, 23.844], [6.366, 8.542, 23.842], [6.683, 10.289, 22.024], [5.21, 3.291, 23.414], [5.521, 1.529, 20.344], [1.294, 0.758, 15.925], [6.685, 6.792, 22.03], [5.217, 10.289, 23.415], [1.433, 10.291, 22.028], [3.96, 10.287, 21.834], [6.589, 8.737, 16.104], [9.21, 6.792, 21.83], [6.22, 4.753, 16.324], [2.552, 8.542, 22.317], [2.546, 1.541, 22.317], [2.861, 1.571, 20.25], [2.644, 4.98, 20.198], [1.436, 6.792, 22.022], [4.632, 7.324, 17.525], [10.46, 3.289, 23.417], [7.669, 6.552, 18.1], [7.802, 8.541, 22.318], [1.117, 8.539, 23.84], [2.647, 9.208, 17.454], [3.833, 0.962, 17.577], [10.192, 5.304, 19.277], [3.806, 2.922, 15.648], [5.748, 3.047, 18.316], [5.668, 6.778, 15.452], [0.403, 2.853, 19.386], [1.382, 4.43, 18.781], [9.27, 9.983, 17.547], [7.323, 0.119, 14.023], [0.622, 5.742, 15.963], [8.993, 10.138, 13.055], [7.593, 3.768, 14.687], [3.941, 8.247, 14.981], [8.24, 0.906, 11.791], [5.813, 2.45, 13.91], [6.677, 4.908, 18.151], [2.674, 8.398, 20.158], [2.982, 3.31, 18.345], [3.959, 4.089, 13.701], [5.087, 5.24, 19.313], [5.116, 0.362, 15.33], [2.487, 7.429, 14.09]]}, "structure_after_r2SCAN": {"cell_angstrom": [10.5, 10.5, 29.0], "elements": "Si O Si O O O O O O Si O O Si O O O Si O O O Si O O O Si O O O O O Si O Si Si Si Si Si Si O O O O O Si Si O O O Si O O Si O Si Si O O Si O Si O O O O Si O O O O O Si O O Hf O O O O O O O O Hf Hf O Hf O O Hf O O O O O O O O O Hf Hf Hf Hf Hf Hf Hf O Hf O O O O O Hf Hf Hf Hf O O O Hf O O O Hf O O O Hf O O O O O Hf Hf O O O O Hf O Hf O O O O O O Ca O Ta O O Ca Ta Ca O O O Ta O O Ca O O Ta", "tags": "0010100110000100011111110000010100001110001101101101011001100100011011102112212211121121212121122212121112211112112122112222112222121221121212211111111111111111111111", "positions_angstrom": [[4.132, 8.754, 5.858], [2.688, 8.373, 5.156], [5.84, 0.708, 13.706], [7.721, 10.191, 6.219], [8.539, 8.351, 12.234], [3.812, 10.216, 6.466], [1.936, 1.716, 5.976], [4.147, 2.706, 10.218], [3.356, 8.733, 12.229], [5.612, 3.394, 6.57], [0.353, 2.418, 8.066], [10.269, 0.332, 6.572], [8.254, 7.881, 8.393], [0.329, 4.799, 11.866], [8.756, 3.938, 7.828], [3.432, 5.638, 8.276], [9.342, 2.672, 8.66], [1.684, 1.805, 10.641], [3.334, 6.23, 12.262], [6.788, 2.613, 10.504], [3.954, 7.43, 11.389], [5.556, 4.832, 10.612], [8.664, 3.165, 12.553], [1.584, 6.143, 9.962], [0.407, 1.832, 6.528], [3.043, 1.366, 8.246], [9.001, 9.326, 8.376], [4.945, 4.82, 6.146], [0.233, 7.231, 5.478], [9.844, 6.833, 10.565], [9.237, 6.753, 5.916], [3.55, 7.732, 9.844], [8.638, 3.799, 6.202], [2.546, 6.866, 8.901], [3.883, 5.871, 6.721], [1.753, 7.31, 6.003], [0.67, 6.276, 11.291], [8.186, 2.307, 11.24], [3.587, 0.1, 10.395], [9.83, 2.774, 5.701], [2.514, 5.866, 5.826], [5.71, 3.415, 8.174], [0.226, 0.125, 12.294], [1.287, 1.339, 12.167], [7.04, 8.724, 6.0], [1.005, 7.298, 12.483], [9.46, 9.709, 14.727], [8.46, 1.379, 8.182], [5.559, 3.416, 9.81], [9.362, 2.798, 10.231], [4.424, 7.41, 6.746], [8.41, 7.154, 11.148], [5.634, 8.903, 5.196], [6.1, 5.729, 11.884], [10.152, 3.84, 12.968], [9.16, 6.843, 7.539], [8.917, 5.226, 5.488], [3.084, 1.532, 9.83], [7.623, 7.558, 9.818], [3.354, 1.25, 6.677], [6.888, 8.104, 7.522], [0.756, 2.6, 13.04], [7.098, 3.296, 5.905], [4.581, 2.198, 6.166], [8.854, 0.055, 7.332], [2.708, 0.796, 12.786], [5.225, 0.044, 12.374], [1.863, 7.658, 7.623], [7.724, 5.866, 11.813], [5.554, 7.252, 11.584], [3.714, 10.296, 11.972], [8.114, 7.74, 5.253], [8.983, 1.196, 23.508], [2.245, 2.037, 16.422], [7.301, 1.615, 15.765], [6.174, 1.194, 23.558], [8.984, 4.698, 23.506], [7.66, 8.472, 19.853], [1.244, 2.945, 21.746], [3.74, 8.195, 23.509], [0.779, -0.285, 18.563], [2.453, 5.526, 14.576], [7.64, 10.096, 15.936], [10.278, 9.943, 23.135], [1.868, 5.854, 17.796], [4.154, 2.713, 19.563], [3.734, 1.201, 23.504], [7.61, 4.62, 19.925], [7.612, 1.196, 22.035], [9.756, 4.507, 14.35], [3.776, 6.444, 21.549], [10.072, 7.842, 19.008], [8.99, 8.197, 23.509], [5.79, 5.18, 13.358], [6.254, 0.049, 17.436], [3.732, 4.698, 23.51], [6.173, 4.694, 23.559], [3.769, 2.952, 21.549], [0.621, 9.432, 16.496], [5.028, 6.445, 23.135], [2.763, 9.93, 19.085], [2.363, 4.696, 22.033], [5.382, 1.88, 16.38], [8.71, 6.502, 19.387], [3.419, 6.452, 18.931], [6.494, 2.946, 21.746], [10.281, 6.445, 23.13], [8.129, 0.963, 19.692], [4.668, 9.153, 18.806], [1.03, 7.819, 15.196], [0.911, 3.576, 16.659], [9.02, 2.944, 21.552], [8.891, 2.948, 19.376], [6.256, 10.17, 19.416], [7.611, 4.696, 22.035], [9.525, 9.705, 19.341], [9.023, 9.944, 21.551], [0.925, 4.696, 23.556], [8.08, 3.464, 17.673], [4.561, 9.097, 16.647], [0.924, 1.194, 23.562], [6.181, 8.197, 23.56], [6.498, 9.944, 21.743], [5.024, 2.946, 23.133], [5.341, 1.164, 20.131], [1.154, 0.556, 15.686], [6.499, 6.447, 21.748], [5.031, 9.944, 23.133], [1.248, 9.946, 21.747], [3.774, 9.942, 21.552], [6.458, 8.49, 15.873], [9.024, 6.447, 21.549], [5.992, 4.361, 16.162], [2.367, 8.196, 22.035], [2.36, 1.196, 22.036], [2.678, 1.253, 19.959], [2.47, 4.644, 19.945], [1.25, 6.447, 21.741], [4.468, 7.065, 17.342], [10.274, 2.944, 23.135], [7.505, 6.219, 17.804], [7.616, 8.196, 22.036], [0.931, 8.194, 23.558], [2.509, 9.029, 17.168], [3.722, 0.752, 17.286], [10.023, 4.969, 19.046], [3.709, 2.69, 15.356], [5.663, 2.713, 18.17], [5.547, 6.494, 15.384], [0.242, 2.511, 19.052], [1.223, 4.119, 18.528], [9.089, 9.751, 17.333], [7.304, -0.061, 13.802], [0.54, 5.606, 15.849], [9.011, 10.002, 12.922], [7.559, 3.578, 14.624], [3.853, 8.034, 14.84], [8.27, 0.762, 11.62], [5.816, 2.305, 13.637], [6.518, 4.576, 17.989], [2.505, 8.075, 19.88], [2.854, 3.046, 18.071], [3.924, 3.891, 13.489], [4.919, 4.91, 19.103], [5.085, 0.182, 15.06], [2.392, 7.238, 13.953]]}, "run_times": ["melt and quench of 2 cells with the learned potential PET-MAD, 64 runs (166 atoms): 2,098 to 5,606 s each on 4 vCPUs (AMD EPYC, Intel Xeon).", "r²SCAN relaxation, 128 runs (166 atoms): 123 to 838 s each on 16 vCPUs (AMD EPYC, Intel Xeon).", "HSE06 single point, 4 runs (166 atoms): 647 to 908 s each on 16 vCPUs (AMD EPYC, Intel Xeon)."]}